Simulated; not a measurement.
{"formula": "Cu4Au3Zn2", "space_group": "P-1", "property": "optical response and colour of a metal", "method": {"name": "r²SCAN", "program": "dft", "known_error": "In our tests on 21 metals, its reflectance near 633 nm missed the measured one by 4 percentage points in the median, but by 19 to 28 in copper, TiN and AuAl₂, and in an earlier test by 38 in VN."}, "notes": ["The spectrum is that of independent particles, without local fields or spin–orbit coupling. The free electrons' damping isn't calculated, but taken as 0.1 eV. The transitions between bands are smeared by 0.1 eV, and their lifetimes, which would smooth peaks and dips, are left out.", "A reflectance is a flat surface's at normal incidence, and the colour is that of its mirror reflection in daylight. They and ε are means over polarisations. The film is free-standing and has that mean ε, and the sunlight is AM1.5G. The sphere is far smaller than the wavelength, and a value for a range is a mean over photon energy.", "r²SCAN puts the filled d bands of Cu and Au too high, so any transitions from them begin too low, in a true metal by some tenths of an eV.", "The lowest plasmon is taken as the first energy at which ε₁ rises through zero with an ε₂ under 2, or under 5 if that zero is sharp."], "values": {"unscreened_plasma_energy_of_free_electrons_eV": 8.1, "least_unscreened_plasma_energy_over_polarisations_eV": 7.56, "polarisation_of_plasmon_and_onset": "in the direction in which the crystal conducts best", "lowest_plasmon_eV": null, "interband_onset_eV": null, "reflectance_percent": {"450 nm": 48, "550 nm": 70, "633 nm": 85, "650 nm": 87}, "permittivity_at_633_nm": {"ε1": -14, "ε2": 4.8}, "interband_ε2": {"0.5 eV": 79, "0.75 eV": 35, "1 eV": 20, "1.25 eV": 9.2, "1.5 eV": 5.6, "2 eV": 4.0, "3 eV": 8.2, "5 eV": 4.5}, "plasmonic_quality_−ε1/ε2_at_633_nm": 3.0, "colour_CIELAB": {"L*": 88, "a*": 4, "b*": 20, "C*": 20}, "sunlight_absorbed_by_an_opaque_piece_percent": 19, "daylight_through_a_10_nm_film_percent": 48, "width_of_hyperbolic_range_eV": 0.0, "absorption_of_a_small_sphere_in_water_um2_per_um3": {"400 to 700 nm": 28, "700 to 1350 nm": 1.1}, "mean_interband_ε2_from_800_to_2500_nm": 25}, "structure": {"cell": {"a": 4.612, "b": 4.695, "c": 7.132, "alpha": 71.22, "beta": 73.76, "gamma": 60.97}, "sites": [["Cu", "2i", 0.1136, 0.7809, 0.6663], ["Cu", "2i", 0.3227, 0.3476, 1.0006], ["Au", "1a", 0, 0, 0], ["Au", "2i", 0.4566, 0.1284, 0.668], ["Zn", "2i", 0.2246, 0.5396, 0.3253]], "relaxed_in": "r²SCAN", "starting_structure": "a calculated one from the Alexandria database"}, "ground_state": {"method": "r²SCAN", "program": "dft", "energy_above_hull_meV_per_atom": 17, "magnetic_order": "none"}, "notes_on_the_results": {"notes": ["The free electrons' plasma energy is 8.10 eV (8.6 nearly perpendicular to the ac plane, 8.2 at 35° from a and 7.6 at 52° from c). The plasmon is given for light polarised in the direction in which the crystal conducts best. That polarisation's ε₁ first rises through zero at 8.63 eV, but with an ε₂ of 2.9 that is too damped to count as a plasmon. With such a loss a zero counts only if its width is under a fifth of its energy, and this one's width is more than that energy. That polarisation has no plasmon up to 21 eV.", "Up to 8 eV, the mean ε₂ of the transitions between bands has a local peak of 8.4 at 3.2 eV. For light polarised in the direction in which the crystal conducts best, the ε₂ of the transitions between bands is already over 1 at 0.3 eV, the lowest energy that is looked at, so no onset is given.", "At 633 nm, depending on the polarisation, the reflectance runs from 82 to 88%, a contrast of 6 points.", "The absorption of a small sphere of it in water has no strong, clear peak between 0.5 and 5 eV, but rises to 98 μm² per μm³ by 5 eV. The sphere's plasmon needs ε₁ near −3.5 and a small ε₂."]}, "run_times": {"this_property": ["r²SCAN single point with independent-particle optics (9 atoms, 540 k-points, 120 bands, k·p interpolation between the k-points): 89 s on 16 vCPUs (AMD EPYC)."]}}